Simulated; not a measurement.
{"formula": "Rh3Bi2Se2", "space_group": "C2/m", "property": "relaxed structure and formation energy", "method": {"name": "r²SCAN", "program": "dft", "known_error": "On compounds other than oxides and halides in our tests, it missed measured formation enthalpies by 0.06 eV per atom and volumes by 1.6% on average. Its competing phases and elements may have used any of our builds. Put on one zero, their energies agreed within 0.13 meV per atom in nine of ten, but about one magnetic run in fifty ended in another state."}, "notes": ["A learned potential took the relaxation's first steps, and DFT finished it. No distortion of lower symmetry was looked for, except any that an order of spins or orbitals brings, so the crystal may be unstable against one.", "The hull is built from a list of measured and predicted phases of these elements, in the same method. Most of those were relaxed by a learned potential and then loosely by DFT, which in a few left the potential's cell as it was.", "In our tests the cohesive energies of 22 transition metals missed by 0.4 eV per atom on average, and a compound carries its elements' errors in proportion.", "Without spin–orbit coupling, which lowers free atoms of Tl, Pb, Bi and Po, the cohesive energy is too high.", "The states at the Fermi level are averaged over about 0.1 eV.", "A label such as Rh1 counts that element's sites, in the structure's order.", "The formation energy is relative to fcc Rh, rhombohedral Bi and trigonal Se.", "Our list of phases has no other structure of this formula, so none was compared."], "structure": {"cell": {"a": 11.469, "b": 8.406, "c": 8.357, "beta": 132.49}, "sites": [["Rh", "4e", 0.25, 0.25, 0], ["Rh", "4g", 0, 0.2376, 0], ["Rh", "4i", 0.255, 0, 0.7696], ["Bi", "4i", 0.0087, 0, 0.7617], ["Bi", "4i", 0.4848, 0, 0.213], ["Se", "8j", 0.2181, 0.2796, 0.683]], "relaxed_in": "r²SCAN", "before_relaxation": {"source": "a calculated one from the Materials Cloud three-dimensional crystals database, as copied in the data set Massive Atomic Diversity", "space_group": "C2/m", "cell": {"a": 11.38, "b": 8.308, "c": 8.193, "beta": 133.09}, "sites": [["Rh", "4e", 0.25, 0.25, 0], ["Rh", "4g", 0, 0.2464, 0], ["Rh", "4i", 0.2531, 0, 0.7595], ["Bi", "4i", 0.0053, 0, 0.7554], ["Bi", "4i", 0.4871, 0, 0.2222], ["Se", "8j", 0.2156, 0.2831, 0.6766]]}}, "values": {"formation_energy_eV_per_atom": -0.368, "energy_above_hull_meV_per_atom": 41, "cohesive_energy_eV_per_atom": 4.07, "band_gap_eV": 0.0, "states_at_fermi_level_per_eV_per_atom": 0.41, "unenhanced_sommerfeld_coefficient_mJ_per_K2_per_mol_of_atoms": 0.97, "density_g_per_cm3": 9.89, "volume_Å3_per_atom": 21.22, "magnetic_order": "none", "formation_energy_with_spin_orbit_eV_per_atom": -0.319, "band_gap_with_spin_orbit_eV": 0.0, "states_at_fermi_level_with_spin_orbit_per_eV_per_atom": 0.46, "dimensions_of_bonding": 3, "is_polar": false, "nearest_neighbours_Å": {"Rh–Se": 2.41, "Rh–Bi": 2.74}, "neighbours": {"Rh1": "2 Se at 2.43 Å (180° apart), 4 Rh (2 at 2.87 and 2 at 2.88 Å) and 4 Bi (2 at 2.89 and 2 at 2.93 Å)", "Rh2": "2 Se at 2.43 Å (173° apart), 4 Bi (2 at 2.87 and 2 at 2.91 Å) and 4 Rh (2 at 2.87 and 2 at 3.03 Å)", "Rh3": "2 Se at 2.41 Å (154° apart), 4 Bi (3 at 2.74 to 2.89 and 1 at 3.27 Å) and 4 Rh (2 at 2.88 and 2 at 3.03 Å)", "Bi1": "6 Rh at 2.78 to 3.27 Å and 2 Se at 3.47 Å [2 more Se at 3.61 Å]", "Bi2": "6 Rh (1 at 2.74, 3 at 2.89 and 2 at 2.91 Å) and 4 Se (2 at 3.44 and 2 at 3.51 Å) [2 more Se at 3.73 Å]", "Se": "3 Rh (1 at 2.41 and 2 at 2.43 Å) and 4 Bi at 3.44 to 3.61 Å [distorted SeRh₃ trigonal pyramid]"}, "shortest_distances_of_other_pairs_Å": {"Bi–Bi": 3.8}, "lowest_mixture_of_other_formulas": [{"formula": "BiRhSe", "space_group": "P2_13", "share_of_atoms": 0.857, "formation_energy_eV_per_atom": -0.477, "structure_is_from": "the Materials Project"}, {"formula": "Rh", "share_of_atoms": 0.143}], "energy_above_that_mixture_meV_per_atom": 41}, "notes_on_the_results": {"notes": ["The values with spin–orbit coupling rest on a further run, with no atom moved. All the others leave it out. In our tests on four compounds of Pb, formation energies lay 0.12 eV per atom below measured enthalpies on average without the coupling, and 0.03 below with it. The coupling's change in the states at the Fermi level is only rough, above all near a band's edge, since its tetrahedra aren't corrected for the bands' curvature.", "Through its 2 Se, Bi1 shares edges with 2 Bi. Through its 4 Se, Bi2 shares a face with 1 Bi, and edges with 2 Bi. That count leaves out Rh.", "The strongest bonds, judged by their lengths, form a three-dimensional network, which would be layers without the Rh–Bi bonds of 3.27 Å or more.", "The relaxed crystal is itself among the listed phases, one built by analogy with a form of Rh₃Bi₂S₂.", "No lower state came from starting with parallel or opposed spins."]}, "run_times": {"relaxation_and_ground_state": ["r²SCAN single point, 3 runs (14 atoms): from 14 s (105 k-points, light settings) to 17 s (32 k-points, spin-polarised) on 4 vCPUs (AMD EPYC), summing to 47 s.", "r²SCAN single point, 10 runs: from 10 s to 20 s (both of those: 14 atoms, 105 k-points, spin-polarised, light settings) on 16 vCPUs (AMD EPYC), summing to 2.3 min.", "r²SCAN relaxation (14 atoms, 144 k-points, 6 steps): 17 s on 16 vCPUs (AMD EPYC).", "r²SCAN single point with band energies (14 atoms, 180 k-points, bands at 220 k-points): 22 s on 16 vCPUs (AMD EPYC).", "r²SCAN single point with density of states (14 atoms, 4×4×4 k-mesh, 8×8×8 k-mesh for the density of states): 17 s on 16 vCPUs (AMD EPYC).", "r²SCAN+SOC single point with density of states (14 atoms, 4×4×4 k-mesh, 8×8×8 k-mesh for the density of states): 56 s on 16 vCPUs (AMD EPYC).", "Together these used 70 vCPU-minutes."]}}